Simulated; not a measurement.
{"material": "amorphous Nb₀.₉Hf₀.₁O₂.₄₅ on Ge₇Sn", "family": "amorphous insulators on silicon, germanium and other cubic channels", "design": {"channel": "Ge7Sn", "host": "Nb", "guest": "Hf", "share": 0.1, "nitrogen": 0}, "what": "one periodic stack of amorphous Nb₀.₉Hf₀.₁O₂.₄₅ and Ge₇Sn(001), with two interfaces", "formula": "Hf4Nb34Sn12Ge76O109", "method": "A stack is periodic, with two abrupt interfaces on Ge₇Sn(001), and has no native oxide, interlayer, hydrogen or fixed charge. The insulator has just enough extra anions to take the electrons of the faces' cut bonds. The channel is an unstrained, ordered cell of eight atoms, and not a random alloy. The insulator was melted and quenched between the faces by the learned potential PET-MAD, with every mass set to 25 u, under restraints that keep the channel whole, its back bonds free of anions, the anions apart and the film unpolarised. Then r²SCAN relaxed it for up to about eight steps at one k-point, with the channel's inner planes held, and lined up the two sides by the potentials at their atoms. The insulator's edges are medians over 6 cells of the glass alone, which PET-MAD quenched and r²SCAN relaxed. They are from PBE0 with 1/ε∞ of exact exchange, in one snapshot of PET-MAD's zero-point and 300 K vibrations. The channel's edges are HSE06's at r²SCAN's lattice, with the valence edge raised as spin–orbit coupling raises r²SCAN's. The code is our DFT code, but for the channel's lattice and spin–orbit shift and the glass's ε∞, which are VASP's.", "check_against_measurements": {"summary": "This method failed its check, against internal photoemission from one group on 12 channels and photoemission from seven groups on silicon. Between channels, a change in the insulator's conduction edge over the channel's valence edge was 0.68 eV off (root mean square), where 0.5 was allowed and predicting no change gives 0.70. A change of insulator was 0.69 eV off for electrons, against 0.64, and 0.87 for holes, against 0.92. Without silica, both were about twice as far off as predicting no change. Against internal photoemission, the conduction edges of insulators other than silica lay 0.5 eV too low on silicon, on average, and 0.5 eV too high on germanium. Barriers for holes were 0.7 eV too high on average, and Al₂O₃'s and HfO₂'s on silicon 0.9 to 2.3 eV too high. Nine of the alloy channels weren't compared, SiGe among them. The channel's gap, which the barrier for electrons subtracts, is unchecked, as are the density, the permittivity and the bonds.", "properties": {}}, "caveats": ["The potential feels no long-range field, and it sets where the ions near the interface end up, and so the interface's dipole. Melting eight pairs again in r²SCAN moved their mean barriers by up to 0.7 eV, and the standard errors leave that out.", "A stack has a gap if r²SCAN gives it over 0.3 eV at its one k-point. The others are averaged in, and the mean is unsound if they are the majority.", "By our own rule, a cell is partly crystallised if its cations' strongest Bragg peak is over half a perfect crystal's. Glassy ones have 0.15 to 0.4 of it, and some lie between.", "The hybrid's gaps of these glasses can miss those of real films by about 2 eV either way. Silica's is 9.9 eV against a measured 8.9 (Afanas'ev and Stesmans, 2000)."], "caution": "Some of these results are doubtful; see the notes after them.", "this_stack": {"electron_barrier_ev": 1.46, "hole_barrier_ev": 3.874, "r2scan_gap_at_one_k_point_ev": 0.204}, "mean_of_all_stacks": {"electron_barrier_ev": 1.441, "hole_barrier_ev": 3.893, "percent_with_a_gap": 50.0}, "partly_crystallised": false, "strongest_bragg_peak_of_the_cations": 0.249, "mean_atom_of_the_channel_faces": {"bonds_to_insulator_anions": 2.0, "bonds_to_insulator_cations": 0.0, "bonds_along_the_face": 0.125, "share_with_under_four_bonds": 0.0}, "largest_force_left_ev_angstrom": 0.222, "quench_ps": 13.8, "structure_from_learned_potential": {"lattice_angstrom": [[11.592, 0.0, 0.0], [0.0, 11.592, 0.0], [0.0, 0.0, 38.76]], "sites_fractional": [["Ge", 0.0376, 0.9905, 0.3758], ["Ge", 0.2128, 0.2237, 0.377], ["Ge", 0.0467, 0.5233, 0.387], ["Ge", 0.2403, 0.7384, 0.3771], ["Ge", 0.5234, 0.9956, 0.3706], ["Ge", 0.7045, 0.212, 0.3766], ["Ge", 0.5285, 0.5605, 0.3955], ["Ge", 0.6912, 0.7013, 0.3958], ["Ge", 0.1194, 0.3757, 0.3395], ["Sn", 0.3751, 0.1266, 0.3381], ["Ge", 0.1345, 0.8654, 0.3337], ["Sn", 0.3864, 0.6003, 0.3418], ["Ge", 0.6108, 0.3773, 0.3398], ["Sn", 0.8759, 0.1129, 0.3423], ["Ge", 0.64, 0.8531, 0.3382], ["Sn", 0.8639, 0.6167, 0.351], ["Ge", 0.9965, 0.2519, 0.3013], ["Ge", 0.2493, 0.997, 0.2984], ["Ge", 0.9945, 0.7437, 0.3019], ["Ge", 0.2444, 0.4902, 0.3002], ["Ge", 0.5029, 0.2561, 0.2988], ["Ge", 0.7465, 0.9915, 0.3001], ["Ge", 0.5012, 0.7476, 0.3008], ["Ge", 0.7461, 0.4945, 0.3022], ["Ge", 0.125, 0.125, 0.2629], ["Ge", 0.375, 0.375, 0.2629], ["Ge", 0.125, 0.625, 0.2629], ["Ge", 0.375, 0.875, 0.2629], ["Ge", 0.625, 0.125, 0.2629], ["Ge", 0.875, 0.375, 0.2629], ["Ge", 0.625, 0.625, 0.2629], ["Ge", 0.875, 0.875, 0.2629], ["Ge", 0.0041, 0.9959, 0.2268], ["Ge", 0.2459, 0.2541, 0.2268], ["Ge", 0.0041, 0.4959, 0.2268], ["Ge", 0.2459, 0.7541, 0.2268], ["Ge", 0.5041, 0.9959, 0.2268], ["Ge", 0.7459, 0.2541, 0.2268], ["Ge", 0.5041, 0.4959, 0.2268], ["Ge", 0.7459, 0.7541, 0.2268], ["Ge", 0.125, 0.375, 0.1882], ["Sn", 0.375, 0.125, 0.1882], ["Ge", 0.125, 0.875, 0.1882], ["Sn", 0.375, 0.625, 0.1882], ["Ge", 0.625, 0.375, 0.1882], ["Sn", 0.875, 0.125, 0.1882], ["Ge", 0.625, 0.875, 0.1882], ["Sn", 0.875, 0.625, 0.1882], ["Ge", 0.0041, 0.2541, 0.1495], ["Ge", 0.2459, 0.9959, 0.1495], ["Ge", 0.0041, 0.7541, 0.1495], ["Ge", 0.2459, 0.4959, 0.1495], ["Ge", 0.5041, 0.2541, 0.1495], ["Ge", 0.7459, 0.9959, 0.1495], ["Ge", 0.5041, 0.7541, 0.1495], ["Ge", 0.7459, 0.4959, 0.1495], ["Ge", 0.125, 0.125, 0.1134], ["Ge", 0.375, 0.375, 0.1134], ["Ge", 0.125, 0.625, 0.1134], ["Ge", 0.375, 0.875, 0.1134], ["Ge", 0.625, 0.125, 0.1134], ["Ge", 0.875, 0.375, 0.1134], ["Ge", 0.625, 0.625, 0.1134], ["Ge", 0.875, 0.875, 0.1134], ["Ge", 0.0051, 0.9936, 0.0773], ["Ge", 0.2455, 0.2584, 0.0768], ["Ge", 0.9916, 0.5111, 0.0808], ["Ge", 0.2574, 0.7394, 0.077], ["Ge", 0.4881, 0.0174, 0.0782], ["Ge", 0.753, 0.2442, 0.076], ["Ge", 0.5162, 0.489, 0.075], ["Ge", 0.7365, 0.7622, 0.0778], ["Ge", 0.1161, 0.3922, 0.0473], ["Sn", 0.3749, 0.146, 0.0327], ["Ge", 0.127, 0.8632, 0.0435], ["Sn", 0.3896, 0.6132, 0.0344], ["Ge", 0.6502, 0.3737, 0.0355], ["Sn", 0.8752, 0.1097, 0.0353], ["Ge", 0.6083, 0.8919, 0.0445], ["Sn", 0.8748, 0.6428, 0.0392], ["Ge", 0.9952, 0.2801, 0.0102], ["Ge", 0.2565, 0.9719, 0.0076], ["Ge", 0.032, 0.7368, 0.999], ["Ge", 0.2179, 0.5092, 0.0042], ["Ge", 0.5245, 0.2699, 0.9928], ["Ge", 0.7475, 0.9567, 0.0007], ["Ge", 0.4773, 0.7946, 0.0043], ["Ge", 0.8018, 0.4833, 0.9971], ["O", 0.2217, 0.4345, 0.965], ["Nb", 0.9322, 0.0992, 0.8933], ["O", 0.6033, 0.7467, 0.6394], ["Nb", 0.6594, 0.9991, 0.7993], ["O", 0.8254, 0.3618, 0.8439], ["O", 0.5881, 0.4496, 0.4223], ["O", 0.6013, 0.6415, 0.916], ["O", 0.7881, 0.7677, 0.9169], ["O", 0.0321, 0.6137, 0.6983], ["O", 0.7232, 0.7276, 0.7551], ["O", 0.5786, 0.6338, 0.7118], ["Nb", 0.3085, 0.6838, 0.9115], ["O", 0.0453, 0.5409, 0.933], ["O", 0.535, 0.044, 0.9068], ["O", 0.2278, 0.2967, 0.4162], ["O", 0.6372, 0.2332, 0.8749], ["O", 0.5902, 0.2092, 0.9559], ["O", 0.6525, 0.4951, 0.8619], ["O", 0.303, 0.9715, 0.871], ["O", 0.4205, 0.8442, 0.5828], ["Nb", 0.3302, 0.5694, 0.7959], ["Nb", 0.841, 0.6175, 0.4754], ["O", 0.9487, 0.5796, 0.5129], ["Nb", 0.3833, 0.0826, 0.8946], ["O", 0.1323, 0.9186, 0.475], ["O", 0.1114, 0.2029, 0.9909], ["O", 0.0801, 0.2799, 0.9298], ["O", 0.1209, 0.7285, 0.6393], ["Nb", 0.1845, 0.3285, 0.762], ["Nb", 0.9322, 0.642, 0.9217], ["O", 0.681, 0.1671, 0.799], ["O", 0.0532, 0.4601, 0.4272], ["Nb", 0.4519, 0.8059, 0.4348], ["O", 0.1291, 0.1033, 0.3909], ["O", 0.7814, 0.0128, 0.8962], ["O", 0.7205, 0.6604, 0.5061], ["Nb", 0.1225, 0.1231, 0.9469], ["Nb", 0.1389, 0.5108, 0.6908], ["O", 0.1962, 0.6408, 0.8009], ["O", 0.8946, 0.7784, 0.6514], ["O", 0.4653, 0.8381, 0.7179], ["O", 0.7396, 0.259, 0.4195], ["O", 0.9644, 0.0858, 0.9434], ["O", 0.0728, 0.3172, 0.7981], ["O", 0.9645, 0.1993, 0.8582], ["O", 0.5817, 0.8481, 0.5345], ["O", 0.5588, 0.805, 0.9656], ["Nb", 0.567, 0.2099, 0.8325], ["O", 0.8169, 0.4512, 0.3846], ["Nb", 0.0369, 0.8187, 0.6797], ["O", 0.2829, 0.3419, 0.899], ["O", 0.6421, 0.4144, 0.9277], ["Nb", 0.5477, 0.7502, 0.7489], ["O", 0.1916, 0.811, 0.7071], ["O", 0.8056, 0.2261, 0.913], ["O", 0.457, 0.3929, 0.9734], ["O", 0.7772, 0.8106, 0.9886], ["Hf", 0.142, 0.9064, 0.8778], ["O", 0.9883, 0.534, 0.824], ["O", 0.4943, 0.5472, 0.6428], ["Nb", 0.5212, 0.5094, 0.9444], ["Nb", 0.6784, 0.1189, 0.9232], ["O", 0.1536, 0.6671, 0.48], ["O", 0.2846, 0.4574, 0.8335], ["O", 0.4061, 0.673, 0.7596], ["O", 0.0211, 0.8937, 0.4097], ["O", 0.6045, 0.5857, 0.9799], ["O", 0.1334, 0.582, 0.5607], ["O", 0.2713, 0.7984, 0.4197], ["O", 0.9874, 0.7526, 0.9555], ["O", 0.4571, 0.4928, 0.892], ["Nb", 0.1077, 0.5638, 0.5125], ["O", 0.2263, 0.5653, 0.895], ["Nb", 0.1462, 0.605, 0.61], ["O", 0.0709, 0.0586, 0.5346], ["O", 0.1402, 0.4796, 0.6427], ["O", 0.9401, 0.7276, 0.4588], ["O", 0.1506, 0.6421, 0.9937], ["O", 0.1912, 0.1904, 0.4807], ["Nb", 0.5616, 0.6344, 0.8641], ["O", 0.7809, 0.7462, 0.58], ["O", 0.4879, 0.3469, 0.8233], ["O", 0.9631, 0.595, 0.6061], ["Nb", 0.1736, 0.0459, 0.5033], ["O", 0.3141, 0.9928, 0.5264], ["O", 0.168, 0.9881, 0.971], ["O", 0.9116, 0.3816, 0.985], ["O", 0.5566, 0.6399, 0.5725], ["O", 0.8489, 0.5001, 0.9019], ["O", 0.3031, 0.6168, 0.6048], ["O", 0.467, 0.606, 0.8234], ["O", 0.2492, 0.1977, 0.7574], ["Nb", 0.6608, 0.7227, 0.5476], ["O", 0.7122, 0.0231, 0.9612], ["O", 0.3867, 0.6201, 0.9495], ["O", 0.7917, 0.9534, 0.7706], ["Nb", 0.3304, 0.7424, 0.7022], ["Nb", 0.0245, 0.6916, 0.8187], ["Hf", 0.8189, 0.84, 0.8679], ["Nb", 0.6898, 0.7168, 0.9539], ["O", 0.1243, 0.8065, 0.8375], ["O", 0.9288, 0.8361, 0.72], ["O", 0.9649, 0.9434, 0.8727], ["O", 0.8296, 0.4528, 0.4675], ["O", 0.8813, 0.7888, 0.8181], ["O", 0.3053, 0.4417, 0.7661], ["O", 0.672, 0.7396, 0.8551], ["O", 0.1994, 0.805, 0.9146], ["O", 0.0535, 0.9578, 0.6679], ["Nb", 0.8411, 0.6734, 0.621], ["O", 0.9549, 0.7074, 0.8772], ["O", 0.1103, 0.0714, 0.8971], ["O", 0.7557, 0.6154, 0.4316], ["O", 0.2794, 0.5832, 0.7027], ["O", 0.6144, 0.098, 0.3909], ["O", 0.6151, 0.7997, 0.4244], ["Nb", 0.8594, 0.8063, 0.7623], ["O", 0.4231, 0.7256, 0.8809], ["O", 0.5166, 0.0582, 0.8248], ["O", 0.9979, 0.7099, 0.7719], ["O", 0.1147, 0.3788, 0.7191], ["O", 0.4448, 0.6421, 0.4267], ["O", 0.811, 0.59, 0.9612], ["Nb", 0.7501, 0.4191, 0.4255], ["Hf", 0.1001, 0.7909, 0.444], ["Nb", 0.3822, 0.3861, 0.8633], ["O", 0.5658, 0.8723, 0.7808], ["O", 0.7588, 0.5617, 0.648], ["Nb", 0.7456, 0.3926, 0.8878], ["O", 0.3001, 0.1264, 0.9325], ["Nb", 0.1538, 0.416, 0.9205], ["O", 0.7264, 0.9518, 0.8374], ["Nb", 0.3983, 0.8558, 0.5331], ["Nb", 0.6111, 0.6139, 0.6645], ["O", 0.4067, 0.2097, 0.8651], ["O", 0.1226, 0.659, 0.3976], ["Nb", 0.9851, 0.3688, 0.8377], ["O", 0.3117, 0.736, 0.5297], ["Hf", 0.4458, 0.7078, 0.611], ["O", 0.9865, 0.244, 0.4482], ["O", 0.0687, 0.4044, 0.8747], ["O", 0.3626, 0.8807, 0.9895], ["Nb", 0.1154, 0.313, 0.4536], ["O", 0.3704, 0.7584, 0.6581], ["O", 0.1327, 0.418, 0.4956], ["O", 0.4426, 0.9377, 0.4053], ["O", 0.4422, 0.8442, 0.4798]]}, "structure_after_r2scan": {"lattice_angstrom": [[11.592, 0.0, 0.0], [0.0, 11.592, 0.0], [0.0, 0.0, 38.76]], "sites_fractional": [["Ge", 0.0275, 0.0068, 0.3706], ["Ge", 0.2107, 0.2308, 0.3765], ["Ge", 0.0463, 0.5331, 0.3854], ["Ge", 0.2303, 0.754, 0.372], ["Ge", 0.5187, 0.0082, 0.3693], ["Ge", 0.6935, 0.2316, 0.3743], ["Ge", 0.509, 0.5806, 0.3959], ["Ge", 0.6745, 0.7153, 0.3973], ["Ge", 0.1182, 0.3797, 0.3379], ["Sn", 0.3692, 0.1342, 0.3362], ["Ge", 0.1251, 0.877, 0.3303], ["Sn", 0.3813, 0.6115, 0.3405], ["Ge", 0.5987, 0.3903, 0.3376], ["Sn", 0.8659, 0.1293, 0.3412], ["Ge", 0.6352, 0.8625, 0.3378], ["Sn", 0.8586, 0.6231, 0.3496], ["Ge", 0.9975, 0.2542, 0.3002], ["Ge", 0.25, 0.9991, 0.2969], ["Ge", 0.9925, 0.7443, 0.3008], ["Ge", 0.2453, 0.4923, 0.2997], ["Ge", 0.5048, 0.2579, 0.2981], ["Ge", 0.7465, 0.994, 0.3], ["Ge", 0.5033, 0.7515, 0.2999], ["Ge", 0.7448, 0.4949, 0.3012], ["Ge", 0.125, 0.125, 0.2629], ["Ge", 0.375, 0.375, 0.2629], ["Ge", 0.125, 0.625, 0.2629], ["Ge", 0.375, 0.875, 0.2629], ["Ge", 0.625, 0.125, 0.2629], ["Ge", 0.875, 0.375, 0.2629], ["Ge", 0.625, 0.625, 0.2629], ["Ge", 0.875, 0.875, 0.2629], ["Ge", 0.0041, 0.9959, 0.2268], ["Ge", 0.2459, 0.2541, 0.2268], ["Ge", 0.0041, 0.4959, 0.2268], ["Ge", 0.2459, 0.7541, 0.2268], ["Ge", 0.5041, 0.9959, 0.2268], ["Ge", 0.7459, 0.2541, 0.2268], ["Ge", 0.5041, 0.4959, 0.2268], ["Ge", 0.7459, 0.7541, 0.2268], ["Ge", 0.125, 0.375, 0.1882], ["Sn", 0.375, 0.125, 0.1882], ["Ge", 0.125, 0.875, 0.1882], ["Sn", 0.375, 0.625, 0.1882], ["Ge", 0.625, 0.375, 0.1882], ["Sn", 0.875, 0.125, 0.1882], ["Ge", 0.625, 0.875, 0.1882], ["Sn", 0.875, 0.625, 0.1882], ["Ge", 0.0041, 0.2541, 0.1495], ["Ge", 0.2459, 0.9959, 0.1495], ["Ge", 0.0041, 0.7541, 0.1495], ["Ge", 0.2459, 0.4959, 0.1495], ["Ge", 0.5041, 0.2541, 0.1495], ["Ge", 0.7459, 0.9959, 0.1495], ["Ge", 0.5041, 0.7541, 0.1495], ["Ge", 0.7459, 0.4959, 0.1495], ["Ge", 0.125, 0.125, 0.1134], ["Ge", 0.375, 0.375, 0.1134], ["Ge", 0.125, 0.625, 0.1134], ["Ge", 0.375, 0.875, 0.1134], ["Ge", 0.625, 0.125, 0.1134], ["Ge", 0.875, 0.375, 0.1134], ["Ge", 0.625, 0.625, 0.1134], ["Ge", 0.875, 0.875, 0.1134], ["Ge", 0.0056, 0.9922, 0.0768], ["Ge", 0.2469, 0.2567, 0.0766], ["Ge", 0.9959, 0.5075, 0.0802], ["Ge", 0.2548, 0.7396, 0.0766], ["Ge", 0.4902, 0.0136, 0.0777], ["Ge", 0.7532, 0.2425, 0.0758], ["Ge", 0.5165, 0.4888, 0.0744], ["Ge", 0.7387, 0.7596, 0.0774], ["Ge", 0.1182, 0.3878, 0.0454], ["Sn", 0.3724, 0.1395, 0.0317], ["Ge", 0.1259, 0.8616, 0.0417], ["Sn", 0.3832, 0.6092, 0.0338], ["Ge", 0.6516, 0.3719, 0.0351], ["Sn", 0.8733, 0.1059, 0.0341], ["Ge", 0.6055, 0.8843, 0.0435], ["Sn", 0.8779, 0.6393, 0.039], ["Ge", 0.9926, 0.2772, 0.0092], ["Ge", 0.2573, 0.9658, 0.0056], ["Ge", 0.0319, 0.7301, 0.9978], ["Ge", 0.2175, 0.5025, 0.0004], ["Ge", 0.5276, 0.2623, 0.9948], ["Ge", 0.7411, 0.9534, 0.9999], ["Ge", 0.4737, 0.7879, 0.0029], ["Ge", 0.8048, 0.481, 0.9973], ["O", 0.2187, 0.431, 0.9597], ["Nb", 0.9283, 0.0941, 0.892], ["O", 0.597, 0.7335, 0.6336], ["Nb", 0.6623, 0.0113, 0.7967], ["O", 0.8161, 0.3563, 0.8436], ["O", 0.5693, 0.4646, 0.4201], ["O", 0.5995, 0.6303, 0.9153], ["O", 0.7816, 0.7617, 0.915], ["O", 0.0156, 0.6256, 0.698], ["O", 0.7127, 0.7375, 0.757], ["O", 0.5662, 0.6668, 0.7094], ["Nb", 0.3042, 0.6671, 0.9072], ["O", 0.0678, 0.5559, 0.9223], ["O", 0.5253, 0.0468, 0.9059], ["O", 0.2356, 0.297, 0.4163], ["O", 0.6353, 0.2297, 0.8766], ["O", 0.5942, 0.2018, 0.9573], ["O", 0.6548, 0.4827, 0.8637], ["O", 0.2965, 0.9775, 0.8688], ["O", 0.394, 0.8252, 0.5773], ["Nb", 0.3313, 0.5696, 0.7963], ["Nb", 0.8474, 0.6259, 0.4741], ["O", 0.9698, 0.6004, 0.5055], ["Nb", 0.3768, 0.0913, 0.8917], ["O", 0.115, 0.9477, 0.4683], ["O", 0.1096, 0.2042, 0.988], ["O", 0.0719, 0.2764, 0.9262], ["O", 0.092, 0.7418, 0.6349], ["Nb", 0.1949, 0.3555, 0.7697], ["Nb", 0.9339, 0.6375, 0.9195], ["O", 0.6917, 0.1738, 0.7999], ["O", 0.0727, 0.4698, 0.4248], ["Nb", 0.4293, 0.8237, 0.4325], ["O", 0.1243, 0.1113, 0.3881], ["O", 0.7742, 0.011, 0.8933], ["O", 0.7234, 0.6592, 0.506], ["Nb", 0.1178, 0.119, 0.9462], ["Nb", 0.1255, 0.525, 0.6921], ["O", 0.193, 0.6361, 0.8005], ["O", 0.8612, 0.7744, 0.649], ["O", 0.408, 0.8256, 0.7244], ["O", 0.7289, 0.2793, 0.4169], ["O", 0.9595, 0.0825, 0.9425], ["O", 0.0555, 0.3173, 0.7951], ["O", 0.9552, 0.1939, 0.857], ["O", 0.5475, 0.833, 0.5288], ["O", 0.5583, 0.7963, 0.9643], ["Nb", 0.5719, 0.2177, 0.8327], ["O", 0.8018, 0.47, 0.3833], ["Nb", 0.0035, 0.8326, 0.6745], ["O", 0.2684, 0.3281, 0.891], ["O", 0.6512, 0.4087, 0.9296], ["Nb", 0.5406, 0.7644, 0.7495], ["O", 0.1618, 0.8458, 0.6963], ["O", 0.8035, 0.2217, 0.9133], ["O", 0.457, 0.3822, 0.9738], ["O", 0.7772, 0.8073, 0.9872], ["Hf", 0.1384, 0.9034, 0.8757], ["O", 0.9782, 0.5346, 0.8209], ["O", 0.4694, 0.5477, 0.644], ["Nb", 0.5179, 0.4974, 0.9449], ["Nb", 0.671, 0.1125, 0.9228], ["O", 0.1474, 0.6942, 0.472], ["O", 0.2661, 0.4175, 0.8186], ["O", 0.4562, 0.6773, 0.7795], ["O", 0.9999, 0.9071, 0.4029], ["O", 0.6036, 0.581, 0.9786], ["O", 0.1068, 0.6067, 0.5605], ["O", 0.2556, 0.8227, 0.4137], ["O", 0.985, 0.746, 0.9539], ["O", 0.4619, 0.4589, 0.8955], ["Nb", 0.136, 0.6011, 0.5097], ["O", 0.2534, 0.5402, 0.8828], ["Nb", 0.1179, 0.6111, 0.6087], ["O", 0.048, 0.0812, 0.5286], ["O", 0.116, 0.4898, 0.6445], ["O", 0.9313, 0.7387, 0.4519], ["O", 0.1469, 0.6335, 0.9899], ["O", 0.2047, 0.2078, 0.4837], ["Nb", 0.5656, 0.6166, 0.8673], ["O", 0.7523, 0.7468, 0.5774], ["O", 0.4925, 0.35, 0.8215], ["O", 0.9339, 0.5954, 0.606], ["Nb", 0.1602, 0.0609, 0.5009], ["O", 0.2773, 0.971, 0.5274], ["O", 0.1689, 0.9844, 0.9684], ["O", 0.9129, 0.3805, 0.9833], ["O", 0.5377, 0.6273, 0.5682], ["O", 0.859, 0.4887, 0.9028], ["O", 0.2784, 0.6136, 0.6056], ["O", 0.4343, 0.5531, 0.8366], ["O", 0.2595, 0.2273, 0.7616], ["Nb", 0.639, 0.717, 0.5437], ["O", 0.7091, 0.0088, 0.9583], ["O", 0.3827, 0.6075, 0.9458], ["O", 0.8014, 0.9617, 0.7709], ["Nb", 0.3005, 0.7731, 0.6921], ["Nb", 0.0175, 0.6923, 0.8171], ["Hf", 0.8096, 0.8368, 0.8665], ["Nb", 0.6928, 0.7128, 0.9544], ["O", 0.1177, 0.8087, 0.8345], ["O", 0.9099, 0.8392, 0.7174], ["O", 0.9586, 0.9361, 0.8715], ["O", 0.8325, 0.4657, 0.4631], ["O", 0.8741, 0.7872, 0.8166], ["O", 0.3198, 0.4765, 0.7584], ["O", 0.6667, 0.7244, 0.8529], ["O", 0.1932, 0.7874, 0.9087], ["O", 0.9983, 0.9701, 0.6602], ["Nb", 0.807, 0.6696, 0.6189], ["O", 0.9454, 0.7042, 0.8745], ["O", 0.1026, 0.0651, 0.8959], ["O", 0.7389, 0.6291, 0.4321], ["O", 0.2625, 0.6168, 0.6986], ["O", 0.6104, 0.1117, 0.3879], ["O", 0.5935, 0.8135, 0.4244], ["Nb", 0.8536, 0.8118, 0.7618], ["O", 0.4226, 0.719, 0.8812], ["O", 0.5196, 0.0682, 0.8219], ["O", 0.9956, 0.7187, 0.7702], ["O", 0.1219, 0.4078, 0.7262], ["O", 0.4212, 0.6614, 0.426], ["O", 0.8131, 0.5859, 0.9601], ["Nb", 0.7341, 0.4399, 0.4239], ["Hf", 0.0852, 0.8153, 0.4381], ["Nb", 0.3722, 0.3959, 0.8588], ["O", 0.5672, 0.9132, 0.7671], ["O", 0.7348, 0.5522, 0.6476], ["Nb", 0.7513, 0.3795, 0.8915], ["O", 0.2924, 0.1315, 0.9292], ["Nb", 0.1506, 0.4062, 0.9153], ["O", 0.7116, 0.9397, 0.8344], ["Nb", 0.3649, 0.8376, 0.529], ["Nb", 0.5922, 0.6129, 0.6636], ["O", 0.4109, 0.2186, 0.8623], ["O", 0.1139, 0.674, 0.3923], ["Nb", 0.973, 0.3686, 0.8346], ["O", 0.281, 0.7061, 0.5249], ["Hf", 0.4265, 0.6937, 0.6074], ["O", 0.0039, 0.2654, 0.4527], ["O", 0.062, 0.4015, 0.8708], ["O", 0.3612, 0.8742, 0.9866], ["Nb", 0.1338, 0.333, 0.455], ["O", 0.3686, 0.7844, 0.6503], ["O", 0.1654, 0.456, 0.4933], ["O", 0.4334, 0.9582, 0.404], ["O", 0.4042, 0.8544, 0.478]]}, "definitions": "The barrier for holes is the channel's valence edge less the insulator's, and that for electrons is the insulator's conduction edge less the channel's. By our own rule, the glass's valence edge passes over one filled level for every 20 anions, which in oxides usually puts it 0.2 to 0.7 eV under the highest, and with nitrogen can put it further. Its conduction edge passes over up to as many empty levels that are spread over fewer than ten atoms.", "notes_on_the_results": {"caveats": ["The channel has next to no gap in this calculation, and any that the real one has would lower the barrier for electrons."]}, "run_times": ["r²SCAN and HSE06 on the channel's crystal in our DFT code (8 atoms): 55 s on 16 vCPUs (Intel Xeon).", "melt, quench and vibrations of the glass with PET-MAD, 6 runs (100 atoms): 1,700 to 2,120 s each on 4 vCPUs (AMD EPYC).", "r²SCAN relaxation of the glass in our DFT code, 6 runs (100 atoms): 446 to 1,122 s each on 16 vCPUs (AMD EPYC, Intel Xeon).", "levels of the glass in our DFT code, once with HSE06 and twice with dielectric-dependent PBE0, 6 runs (100 atoms): 338 to 763 s each on 16 vCPUs (AMD EPYC, Intel Xeon).", "melt and quench of the insulator on the channel with PET-MAD, 10 runs (235 atoms): 581 to 1,154 s each on 16 vCPUs (AMD EPYC, Intel Xeon).", "r²SCAN relaxation of the stack in our DFT code, 10 runs (235 atoms): 431 to 1,075 s each on 16 vCPUs (AMD EPYC, Intel Xeon)."]}